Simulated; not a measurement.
{"formula": "Fr2Sn(NH2)6", "space_group": "P-3", "property": "relaxed structure and formation energy", "method": {"name": "r²SCAN", "program": "dft", "known_error": "On layered and molecular crystals in our tests, it missed measured formation enthalpies by 0.09 eV per atom on average, and without dispersion forces made volumes 4% too large."}, "notes": ["A learned potential took the relaxation's first steps, and DFT finished it. No distortion of lower symmetry was looked for, except any that an order of spins or orbitals brings, so the crystal may be unstable against one.", "The values with spin–orbit coupling rest on a further run, with no atom moved. All the others leave it out.", "The hull is built from a list of measured and predicted phases of these elements, in the same method. Most of those were relaxed by a learned potential and then loosely by DFT, which in a few left the potential's cell as it was.", "The formation energy leaves out zero-point energy, which matters with so much hydrogen, and in our tests those of compounds rich in N–H bonds lay 0.06 to 0.19 eV per atom below their measured enthalpies.", "A label such as H1 counts that element's sites, in the structure's order.", "Our list of phases has no other structure of this formula, so none was compared.", "Nearly all the compounds of Fr from which the hull is built are copies of like elements' compounds, so a missing competing phase is likelier than usual.", "Francium has no stable isotope, so this crystal is radioactive.", "The gap in r²SCAN is typically 20 to 30% too narrow, by our tests."], "caution": "Some of these results are doubtful; see the notes after them.", "structure": {"cell": {"a": 7.18, "c": 5.682}, "sites": [["Fr", "2d", "1/3", "2/3", 0.2331], ["Sn", "1a", 0, 0, 0], ["N", "6g", 0.0961, 0.2886, 0.7869], ["H", "6g", 0.1884, 0.9444, 0.616], ["H", "6g", 0.1208, 0.7405, 0.7856]], "relaxed_in": "r²SCAN", "before_relaxation": {"source": "a guess, made by putting other elements into another crystal's structure, with its cell estimated from like compounds, by learned potentials and a fit to DFT's volumes", "space_group": "P-3", "cell": {"a": 6.966, "c": 5.986}, "sites": [["Fr", "2d", "1/3", "2/3", 0.32], ["Sn", "1a", 0, 0, 0], ["N", "6g", 0.106, 0.2964, 0.7858], ["H", "6g", 0.1218, 0.8714, 0.6294], ["H", "6g", 0.1541, 0.7371, 0.8316]]}}, "values": {"formation_energy_eV_per_atom": -0.342, "energy_above_hull_meV_per_atom": 0, "band_gap_eV": 2.91, "gap_is_direct": true, "least_direct_gap_eV": 2.91, "density_g_per_cm3": 4.33, "volume_Å3_per_atom": 12.08, "magnetic_order": "none", "formation_energy_with_spin_orbit_eV_per_atom": -0.342, "band_gap_with_spin_orbit_eV": 2.84, "least_direct_gap_with_spin_orbit_eV": 2.84, "dimensions_of_bonding": 2, "is_polar": false, "nearest_neighbours_Å": {"N–H": 1.02, "Sn–N": 2.19, "Fr–N": 3.26}, "neighbours": {"Fr": "12 N (6 at 3.26 to 3.47 and 6 at 3.94 to 3.95 Å) [distorted FrN₁₂ anticuboctahedron]", "Sn": "6 N at 2.19 Å [SnN₆ octahedron]", "N": "2 H at 1.02 Å (105° apart), 1 Sn at 2.19 Å and 4 Fr (2 at 3.26 to 3.47 and 2 at 3.94 to 3.95 Å)", "H1": "1 N at 1.02 Å, facing 1 N at 2.77 Å (N–H···N 160°, beyond van der Waals contact)", "H2": "1 N at 1.02 Å"}, "lowest_mixture_of_other_formulas": [{"formula": "Fr(NH3)NH2", "space_group": "Pnma", "share_of_atoms": 0.696, "formation_energy_eV_per_atom": -0.368, "structure_is_by_analogy": true}, {"formula": "NH3", "space_group": "P2_13", "share_of_atoms": 0.182, "formation_energy_eV_per_atom": -0.34, "structure_is_from": "the Materials Project"}, {"formula": "N2", "space_group": "Pa-3", "share_of_atoms": 0.066, "formation_energy_eV_per_atom": -0.016, "structure_is_from": "the Materials Project"}, {"formula": "Fr4Sn23", "space_group": "Pm-3n", "share_of_atoms": 0.056, "formation_energy_eV_per_atom": -0.175, "structure_is_by_analogy": true}], "energy_above_that_mixture_meV_per_atom": -14}, "notes_on_the_results": {"notes": ["The crystal's relaxation moved far from the starting structure.", "The strongest bonds, judged by their lengths, form layers, and the shortest contact between those is H–H at 2.07 Å. Between atoms other than H it is N–N at 3.74 Å.", "The formation energy is relative to bcc Fr (a calculated form, as the solid has never been made), grey Sn, N₂ molecules and H₂ molecules.", "No moments survive from a start with parallel spins.", "The band gap is direct, at Γ."]}, "run_times": {"relaxation_and_ground_state": ["The learned potential PET-MAD, first guess at the structure, which DFT may not use (21 atoms): 18 s on 4 vCPUs (AMD EPYC).", "r²SCAN single point, 2 runs (21 atoms): 19 s (36 k-points) and 45 s (4×4×4 k-mesh, spin-polarised) on 4 vCPUs (Intel Xeon).", "r²SCAN single point (21 atoms, 162 k-points): 7 s on 16 vCPUs (Intel Xeon).", "r²SCAN relaxation, 2 runs (21 atoms, 4×4×4 k-mesh): 7 s (2 steps) and 84 s (24 steps) on 16 vCPUs (Intel Xeon).", "r²SCAN single point with band energies (21 atoms, 4×4×4 k-mesh, bands at 68 k-points): 13 s on 16 vCPUs (Intel Xeon).", "r²SCAN single point with band energies (21 atoms, 4×4×4 k-mesh, bands at 10 k-points): 23 s on 4 vCPUs (Intel Xeon).", "r²SCAN+SOC single point with band energies (21 atoms, 36 k-points, bands at 8 k-points): 31 s on 16 vCPUs (Intel Xeon).", "Together these used 45 vCPU-minutes."]}}